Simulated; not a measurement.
{"formula": "Cr3MnAl2", "space_group": "P4mm", "property": "plasma frequency and Fermi velocity", "method": {"name": "r²SCAN", "program": "The DFT code and BoltzTraP2 26.3.1", "known_error": "In our tests on 28 metals, its plasma frequencies missed the measured ones by 13% in the median and were mostly too high, most of all in the magnets Fe and FeSn, at 1.7 and 2.6 times the measured."}, "notes": ["BoltzTraP2 interpolated the bands from 234 irreducible k-points. The sums over the Fermi surface are at 300 K, without spin–orbit coupling. The plasma frequency is Drude's, unscreened. All electrons are taken to have one mean free path λ, which isn't calculated. Correlations that make electrons heavier are left out.", "These are the figures of the magnetic order that is given, and can change much with that order.", "The remaining notes are on the crystal's structure and ground state.", "r²SCAN puts the magnetic metals Cr, Fe and Co too low in energy beside many of their compounds, so one that has been made can seem unstable, most of all where that element is among its competing phases.", "r²SCAN can give a metal moments that are too large, or that the real one lacks, and can choose the wrong order.", "r²SCAN's large moments on Cr made several metals' volumes over 5% too large in our tests."], "structure": {"cell": {"a": 3.049, "c": 8.81}, "sites": [["Cr", "1a", 0, 0, 0], ["Cr", "1a", 0, 0, 0.348], ["Cr", "1b", 0.5, 0.5, 0.4979], ["Mn", "1b", 0.5, 0.5, 0.8444], ["Al", "1a", 0, 0, 0.6728], ["Al", "1b", 0.5, 0.5, 0.1743]], "relaxed_in": "r²SCAN", "starting_structure": "a calculated one from the Materials Project"}, "values": {"plasma_frequency_eV": 2.1, "rms_fermi_velocity_1e5_m_per_s": 2.3, "resistivity_times_mean_free_path_1e-16_ohm_m2": 28.6, "lowest_plasma_frequency_eV": 1.37, "highest_plasma_frequency_eV": 2.38, "resistivity_times_mean_free_path_along_best_axis_1e-16_ohm_m2": 22.8, "resistivity_times_mean_free_path_along_worst_axis_1e-16_ohm_m2": 57.5, "spin_polarisation_of_current_percent": 43}, "ground_state": {"method": "r²SCAN", "program": "dft", "energy_above_hull_meV_per_atom": 49, "magnetic_order": "ferrimagnetic"}, "notes_on_the_results": {"notes": ["The plasma frequency is 2.38 eV in the ab plane and 1.37 along c, with a root mean square of 2.10.", "The resistivity times λ is 22.8 × 10⁻¹⁶ Ω m² in the ab plane and 57.5 along c, with a harmonic mean of 28.6.", "The mean plasma frequency is 1.77 eV for the majority spin and 1.12 eV for the minority spin, which add in squares. In these sums the two spins have 0.23 and 0.21 states per eV and atom, with root-mean-square velocities of 2.69 and 1.78 × 10⁵ m/s. With one relaxation time, the current's spin polarisation is 43%, in favour of the majority spin."]}, "run_times": {"this_property": ["r²SCAN single point with band energies (6 atoms, 1,024 k-points, bands at 98 k-points, spin-polarised): 33 s on 4 vCPUs (AMD EPYC).", "r²SCAN single point with band energies, 2 runs (6 atoms, 1,024 k-points, spin-polarised): 15 s (bands at 234 k-points) and 18 s (bands at 320 k-points) on 16 vCPUs (AMD EPYC).", "BoltzTraP2, band interpolation and Boltzmann transport, 2 runs (6 atoms, 11 bands): 5 s (98 irreducible k-points) and 6 s (234 irreducible k-points) on 4 vCPUs (AMD EPYC).", "Together these used 12 vCPU-minutes."]}}